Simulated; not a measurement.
{"formula": "MgTiF6", "space_group": "R-3", "property": "band gap", "method": {"name": "HSE06, without phonons or spin–orbit coupling, but for the values that name the coupling", "program": "dft", "known_error": "We have no test on such crystals, and in our tests on other compounds of early transition metals HSE06 was usually wider than the measured gap, mostly an edge of absorption, by 0.4 to 1.0 eV."}, "notes": ["Coordinates of k are in the reciprocal axes of the conventional cell."], "values": {"band_gap_eV": 7.04, "gap_type": "direct", "valence_top_at": "Γ", "conduction_bottom_at": "Γ", "least_direct_gap_eV": 7.04, "band_gap_with_spin_orbit_eV": 7.02}, "structure": {"cell": {"a": 5.241, "c": 13.344}, "sites": [["Mg", "3a", 0, 0, 0], ["Ti", "3b", 0, 0, 0.5], ["F", "18f", 0.0101, 0.425, 0.2475]], "relaxed_in": "r²SCAN", "starting_structure": "a calculated one from the Materials Project"}, "ground_state": {"method": "r²SCAN", "program": "dft", "energy_above_hull_meV_per_atom": 0, "band_gap_eV": 5.35, "magnetic_order": "none"}, "notes_on_the_results": {"notes": ["The conduction bands are as low at the zone-boundary point k = (0, 0.5, 1), to within 0.01 eV.", "The gap with spin–orbit coupling is HSE06's, less the 0.02 eV that the coupling takes from the gap in r²SCAN on this structure."]}, "run_times": {"this_property": ["HSE06 single point (8 atoms, 4×4×4 k-mesh): 6 s on 16 vCPUs (AMD EPYC).", "r²SCAN+SOC single point with band energies (8 atoms, 98 k-points, with a search for the band edges over many further k-points): 7 s on 16 vCPUs (AMD EPYC).", "Together these used 3.5 vCPU-minutes.", "Of these, the runs added for a study of the band edges with spin–orbit coupling (methods run: r²SCAN+SOC) used 1.9 vCPU-minutes.", "A calculation may also rest on runs that weren't added for it."]}}